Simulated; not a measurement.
{"formula": "Cu2GaCl6", "space_group": "P-1", "property": "magnetic ground state among collinear orders", "method": {"name": "r²SCAN+rVV10", "program": "dft", "known_error": "On insulators without a U in our tests, it told rightly whether a magnet has a net moment or is an antiferromagnet in 124 of 135, missed measured ordered moments by 0.4 μB on average, and gave an order to 9 of 22 that really have none. Its competing phases and elements may have used any of our builds. Put on one zero, their energies agreed within 0.13 meV per atom in nine of ten, but about one magnetic run in fifty ended in another state."}, "notes": ["The moments are spins alone, and a site's is that within a sphere whose radius is about 0.4 of its atom's shortest bond.", "A label such as Cu1 counts that element's sites, in the structure's order.", "r²SCAN binds monovalent Cu in halides too weakly against divalent Cu and the metal, by 0.3 to 0.5 eV for each Cu atom in our tests against measurement. So it makes the real CuCl, CuBr and CuI unstable, and halides with less Cu too stable.", "Without a U, the gap in r²SCAN+rVV10 of a compound with moments on an open d shell can be several times too narrow."], "caution": "Some of these results are doubtful; see the notes after them.", "structure": {"cell": {"a": 5.891, "b": 9.021, "c": 9.026, "alpha": 83.65, "beta": 71.71, "gamma": 72.59}, "sites": [["Cu", "2i", 0.0858, 0.2765, 0.3266], ["Cu", "2i", 0.2285, 0.8151, 0.7891], ["Ga", "2i", 0.0072, 0.7318, 0.2395], ["Cl", "2i", 0.1362, 0.4638, 0.764], ["Cl", "2i", 0.1753, 0.1231, 0.1331], ["Cl", "2i", 0.1774, 0.7306, 0.4265], ["Cl", "2i", 0.3156, 0.0622, 0.7278], ["Cl", "2i", 0.3255, 0.7249, 0.031], ["Cl", "2i", 0.4166, 0.3229, 0.3638]], "relaxed_in": "r²SCAN+rVV10", "starting_structure": "a calculated one from the Alexandria database"}, "values": {"magnetic_order": "antiferromagnetic", "kind_of_order_is_decided_in_this_method": false, "net_moment_μB_per_formula_unit": 0.0, "site_moments_μB": {"Cu1": [0.33, -0.33], "Cu2": [0.38, -0.38], "Cl6": [0.08, -0.08], "Cl2": [0.08, -0.08]}, "list_of_orders_from_another_structure_or_filling": [{"order": "parallel spins", "energy_meV_per_magnetic_atom": 0}, {"order": "the ground state's order (spins opposed in none of the Cu–Cu pairs at 3.21 Å, all at 4.96 Å and all at 5.62 Å)", "energy_meV_per_magnetic_atom": 0.2}, {"order": "spins opposed in none of the Cu–Cu pairs at 3.21 Å, none at 4.96 Å and all at 5.62 Å", "energy_meV_per_magnetic_atom": 1.6}, {"order": "spins opposed in none of the Cu–Cu pairs at 3.21 Å, all at 4.96 Å and none at 5.62 Å", "energy_meV_per_magnetic_atom": 2.9}, {"order": "spins opposed in all of the Cu–Cu pairs at 3.21 Å, all at 4.96 Å and none at 5.62 Å (0.2 μB on Cu)", "energy_meV_per_magnetic_atom": 35}]}, "ground_state": {"method": "r²SCAN+rVV10", "program": "dft", "energy_above_hull_meV_per_atom": 20}, "notes_on_the_results": {"notes": ["By their coarse meshes of k-points, the list's energies can be several meV off.", "The runs in the list of orders had another structure, spin state or filling of the orbitals than the ground state, so their energies don't measure the coupling of its spins.", "The crystal's relaxation began in space group C2/c with 18 atoms in the primitive cell, and didn't keep that symmetry.", "The magnetic order is undecided, since the lowest states are too close to rank with confidence. One of them has a net moment of 1.0 μB per formula unit, and the values are for another. Spins are parallel out to 3.69 Å, and opposed in all of the Cu2–Cu2 pairs at 4.89 Å and in all of the Cu1–Cu1 pairs at 5.04 Å. The spins form (001) layers 1.0 to 3.6 Å apart, two up and two down.", "This is the lowest state found from 24 collinear starts. The list's distances and energies, per Cu, are from rougher runs with fewer k-points, on one structure from earlier in the search, far from the final one. With the two compared states relaxed and with the full k-points, this state lies within 0.1 meV per Cu of parallel spins. The list leaves out further states, from +6.2 up.", "Parallel spins gain 68 meV per Cu by a distortion that changes the crystal's symmetry, to which an opposed order led, and the comparison allows for that."]}}